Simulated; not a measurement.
{"formula": "InV2O6", "space_group": "P-1", "property": "altermagnetism and spin splitting", "method": {"name": "r²SCAN+U (U = 1 eV on V)", "program": "dft", "known_error": "Its classing of a given order agreed with a second analysis for all 137 antiferromagnets in our tests, so it is as sure as the calculated order and structure."}, "notes": ["These values belong to the calculated collinear order, which may well not be the real one, and another order would have others.", "The remaining notes are on the crystal's structure and ground state.", "r²SCAN+U can choose the wrong magnetic order, or give one to a crystal that really has none.", "A U can give moments to a compound with one d electron that really has none, as it does the metal SrVO₃, and VO₂, whose ions really pair.", "With a U, an order of the d orbitals can distort a crystal far more than it really does."], "structure": {"cell": {"a": 5.052, "b": 6.657, "c": 7.128, "alpha": 74.45, "beta": 69.31, "gamma": 68.86}, "sites": [["In", "1a", 0, 0, 0], ["In", "1b", 0, 0, 0.5], ["V", "2i", 0.2678, 0.3613, 0.0925], ["V", "2i", 0.2709, 0.3754, 0.5883], ["O", "2i", 0.1614, 0.4253, 0.3444], ["O", "2i", 0.1732, 0.4221, 0.8598], ["O", "2i", 0.1774, 0.1173, 0.6767], ["O", "2i", 0.208, 0.1083, 0.1708], ["O", "2i", 0.3474, 0.6965, 0.493], ["O", "2i", 0.3558, 0.7012, 0.9819]], "relaxed_in": "r²SCAN+U (U = 1 eV on V)", "starting_structure": "a calculated one from the Alexandria database"}, "values": {"is_altermagnet": false, "largest_spin_moment_within_a_sphere_μB": 0.7}, "ground_state": {"method": "r²SCAN+U", "program": "dft", "energy_above_hull_meV_per_atom": 32, "magnetic_order": "antiferromagnetic", "kind_of_order_is_decided_in_this_method": false}, "notes_on_the_results": {"notes": ["In the calculated order, spins are opposed in all of the V2–V2 pairs at 3.05 Å and in all at 3.14 Å. An element's sites are numbered as they come in the structure. The real crystal's pattern can be another.", "It isn't an altermagnet, since an inversion takes one spin's atoms to the other's, which makes the two spins' bands the same at every k-point. None of the orders that were searched is one.", "The remaining notes are on the crystal's structure and ground state.", "The crystal's relaxation began in space group C2/m with 9 atoms in the primitive cell, and didn't keep that symmetry.", "Against the structure on which the magnetic orders were first compared, the lowest one's relaxation shifts atoms by up to 0.08 Å."]}}